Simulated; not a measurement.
{"formula": "Sr3AlN3", "space_group": "P2_1/c", "property": "surface energy and band edges", "of": {"face": "(1 0 0)", "termination": "2 Sr, with N at 0.27 Å beneath it as cut"}, "method": {"name": "r²SCAN on a slab, with HSE06 for the band edges that are marked so", "program": "dft", "known_error": "In our tests on ten faces, ionisation energies were on average 0.4 eV off in HSE06 and 0.8 in r²SCAN, and up to 1.1 and 1.7 too low (MgO), and seven faces' affinities 0.3 and 0.4 eV off on average, and up to 0.9 and 1.2; the surface energy is untested."}, "notes": ["The band edges are the crystal's own, and leave out the face's states in the gap.", "The slab is bare and stoichiometric. A learned potential (PET-OMat) chose its cut and starting positions, from which r²SCAN relaxed it, with its middle held. A reconstruction may have been missed.", "The remaining notes are on the crystal's structure and ground state.", "The gap in r²SCAN is typically 20 to 30% too narrow, by our tests."], "caution": "Some of these results are doubtful; see the notes after them.", "structure": {"cell": {"a": 7.284, "b": 6.427, "c": 10.209, "beta": 94.16}, "sites": [["Sr", "4e", 0.0583, 0.141, 0.1512], ["Sr", "4e", 0.3567, 0.7028, 0.7998], ["Sr", "4e", 0.362, 0.1996, 0.9299], ["Al", "4e", 0.1551, 0.5854, 0.0605], ["N", "4e", 0.1, 0.0426, 0.3908], ["N", "4e", 0.2505, 0.6384, 0.5333], ["N", "4e", 0.3224, 0.0661, 0.6784]], "relaxed_in": "r²SCAN", "starting_structure": "a guess, made by putting other elements into another crystal's structure, and relaxing or resizing it with learned potentials", "slab": {"atoms": 84, "thickness_A": 21.8, "surface_cell": {"a": 6.43, "b": 10.21, "gamma": 90.0}}}, "values": {"surface_energy_J_per_m2": 0.7, "ionisation_energy_eV": 1.79, "electron_affinity_eV": -0.55, "ionisation_energy_hse06_eV": 1.92, "electron_affinity_hse06_eV": -0.92, "gap_at_face_eV": 0.35, "empty_surface_states_below_conduction_bottom_eV": 1.99, "tensile_surface_stress_averaged_over_directions_N_per_m": 0.9, "outer_atoms_move_out_from_slab_middle_A": {"Sr": {"least": -0.09, "greatest": 0.17}}}, "ground_state": {"method": "r²SCAN", "program": "dft", "energy_above_hull_meV_per_atom": 14, "magnetic_order": "none"}, "notes_on_the_results": {"notes": ["The ionisation energy lies outside the usual range, so it may be wrong.", "The lowest of the face's empty states lies only 1.44 eV under the vacuum level, and so may reach well outside the face.", "HSE06 changes the step in potential across the face by 0.4 eV, far more than usual, so its band edges are less sure.", "The surface stress isn't converged with thickness: a thinner slab gives 0.6 N/m.", "The cut breaks 12.2 Sr–N (2.49 to 2.85 Å) bonds per nm², besides 1.5 Sr–N (3.52 Å) contacts, for the two new faces together.", "The remaining notes are on the crystal's structure and ground state.", "Learned potentials relaxed some other structures of this formula and put them higher, and DFT didn't calculate them, so one may still be lower."]}, "run_times": {"this_property": ["The learned potential PET-OMat, first guess at the structure, which DFT may not use (28 atoms): 15 s on 4 vCPUs (Intel Xeon).", "The learned potential PET-OMat, screening and relaxations of candidate slabs, 4 runs: from 81 s (at most 128 atoms, 1 face) to 9.7 min (at most 128 atoms, 13 faces) on 16 vCPUs, summing to 18 min.", "r²SCAN relaxation in a fixed cell, 8 runs (cell with vacuum): from 27 s (56 atoms, 6 k-points, 6 steps) to 90 s (84 atoms, 12 k-points, 7 steps) on 16 vCPUs (AMD EPYC), summing to 7.4 min.", "r²SCAN single point, 14 runs: from 9 s (28 atoms, 75 k-points) to 60 s (84 atoms, 20 k-points, cell with vacuum) on 16 vCPUs, summing to 7.3 min.", "r²SCAN single point with band energies, 4 runs (84 atoms, cell with vacuum): from 67 s to 2.8 min (both of those: 15 k-points, bands at 14 k-points) on 16 vCPUs (AMD EPYC), summing to 8.1 min.", "r²SCAN single point with band energies, 2 runs (28 atoms, bands at 1 k-point): 11 s (18 k-points) and 16 s (24 k-points) on 4 vCPUs (AMD EPYC).", "HSE06 single point with band energies (28 atoms, 24 k-points, bands at 4 k-points): 31 s on 16 vCPUs (AMD EPYC).", "HSE06 single point, 3 runs (56 atoms, cell with vacuum): from 85 s to 2.4 min (both of those: 6 k-points) on 16 vCPUs (AMD EPYC), summing to 5.7 min.", "Together these used 13 vCPU-hours.", "These runs were for 4 cuts of its faces together."]}}